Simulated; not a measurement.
{"material": "amorphous SiO₂/largely crystalline HfO₂ with an oxide layer of 50% C and 50% Sr", "family": "dipole layers between amorphous silica and largely crystalline hafnia", "design": {"dopant": "C", "codopant": "Sr", "share": 50}, "added_cations_1e14_per_cm2": {"C": 3.63, "Sr": 3.63}, "method": "Learned potentials made this structure. NEP89 quenched the two films, and PET-MAD relaxed them, and then, with every mass set to 25 u, melted the middle of the stack at 5000 K, held it at 3200 K for 4.5 ps, cooled it to 1400 K in 9 ps and then to 100 K, and relaxed it. r²SCAN at 500 eV (PAW, Γ point, dipole correction) then relaxed it for up to 12 steps, towards 0.12 eV/Å. Atoms tagged 0 stayed where the potentials put them, and those tagged 2 moved as one body. The undoped stacks' and crystalline oxides' values were calculated beforehand in the DFT code, with the same PAW files. A threshold shift is the vacuum step of a blank, which is the same stack with a layer of HfO₂, less this stack's. In trials with C alone, no chain of bonds joined the silica to the hafnia in 12 of 16 cells. The shift of such a cell is that of two separate faces with the oxide between them, and not of a bonded gate stack. About half of the carbon was free CO₂.", "check_against_measurements": "This method missed its check: for six elements, differences between mean shifts were 0.32 V off, where 0.25 was allowed and predicting no change gives 0.44. That supports a large change's direction, and not its size. The other quantities are unchecked. No measured shift was compared for C. Measured with Sr alone, in other stacks: the most negative of five caps of unknown dose (Kirsch et al., Applied Physics Letters, 2008), whose shifts were 0.25 to 0.6 V in size (Sivasubramani et al., VLSI Symposium 2007).", "limits": "There is no silicon channel, gate metal or fixed charge, and the layer was put at the interface by hand. The potentials have no explicit long-range electrostatics. PET-MAD's energies favour large dipoles more than r²SCAN's do, so it probably exaggerates differences between layers. The slab's free faces can set its gap. The melt's height is fixed by an assumed volume for each oxide, which the added thickness mostly repeats.", "note": "This is one small glass. Its step scatters from glass to glass by 0.6 to 1.2 V, depending on the layer, so only the mean of many is a prediction. A state's shares are as the DFT code divides it among the atoms, and another division would give other shares.", "zero_of_the_shifts": "The blank only adds HfO₂ to HfO₂, which should shift nothing, yet its vacuum step lies 0.26 ± 0.05 V from that of the stack with no layer, for an unknown cause. So the zero of these shifts is unsure by about that much, and those from the blank were mostly more negative than the measured ones.", "threshold_shift_of_all_cells_V": {"mean": -0.908, "standard_error": 0.102, "cells": 125, "mean_from_the_stack_with_no_layer": -0.639}, "r2SCAN": {"vacuum_step_hafnia_less_silica_eV": -0.426, "slab_gap_eV": 4.253, "highest_filled_state_shares": {"O": 0.95, "Si": 0.0, "Hf": 0.01, "C": 0.02, "Sr": 0.02}, "lowest_empty_state_shares": {"O": 0.43, "Si": 0.02, "Hf": 0.55, "C": 0.0, "Sr": 0.0}, "threshold_shift_V": -0.864, "largest_force_left_eV_per_angstrom": 0.432, "dopants": {"C": {"effective_coordination_number": 2.62, "oxygen_bond_angstrom": 1.25, "share_of_its_oxygens_on_Si": 0.0, "share_of_its_oxygens_on_Hf": 0.27}, "Sr": {"effective_coordination_number": 5.19, "oxygen_bond_angstrom": 2.517, "share_of_its_oxygens_on_Si": 0.09, "share_of_its_oxygens_on_Hf": 0.55}}, "Si_O_Si_bridges": 48, "oxygens_on_one_Si": 0, "O_O_bonds": 0}, "structure_from_the_learned_potentials": {"cell_angstrom": [10.5, 10.5, 30.0], "elements": "O Si O Si O O O Si Si Si Si O O O O O O O Si O O O O O O O O Si Si O O O Si Si Si Si O O O O O Si O Si Si O O Si O O O Si Si Si O O Si O O O O O O O O O O Si Si O O Si O O O Hf Hf O O O O Hf Hf O O Hf O O O Hf Hf O Hf O O O O O O Hf Hf Hf O Hf Hf O O O O O O O O O Hf Hf Hf O O O O Hf Hf O O O Hf O O Hf O Hf Hf O Hf O O O O Hf O O O O O C Sr C O O O O C Sr C O Sr Sr O O O O O O", "tags": "00011100100010000111001100100010110000110000111000011111110011111011111012211122112222122111112111222211121111111112222122222211112121212212222211111111111111111111", "positions_angstrom": [[5.39, 8.342, 5.905], [2.246, 3.444, 5.989], [2.34, 6.485, 7.973], [2.387, 8.995, 11.612], [9.033, 5.321, 10.7], [6.245, 9.272, 12.631], [1.194, 2.421, 5.271], [0.856, 8.887, 6.487], [7.707, 4.607, 10.132], [4.861, 2.137, 6.603], [2.404, 6.354, 6.344], [0.125, 1.775, 7.596], [9.785, 9.429, 10.342], [1.341, 10.381, 6.05], [5.27, 7.155, 8.22], [6.27, 3.005, 6.615], [5.158, 4.375, 8.464], [3.103, 3.858, 9.84], [1.756, 1.389, 11.263], [5.66, 6.743, 12.728], [3.773, 2.955, 5.696], [7.704, 4.504, 8.499], [8.796, 9.998, 12.703], [3.821, 5.078, 11.972], [3.962, 6.274, 5.975], [1.108, 8.76, 8.085], [2.354, 8.094, 10.263], [6.443, 4.4, 7.468], [5.823, 9.786, 6.519], [7.312, 9.922, 5.93], [7.434, 10.47, 10.514], [1.628, 7.661, 5.749], [5.439, 5.265, 12.035], [6.398, 2.684, 11.686], [0.986, 2.712, 8.576], [5.941, 8.342, 9.076], [6.418, 5.698, 6.476], [5.719, 9.681, 8.147], [2.711, 0.075, 11.36], [0.899, 8.971, 12.336], [4.353, 1.982, 8.155], [0.433, 1.247, 6.093], [5.031, 0.62, 6.045], [8.786, 10.09, 6.482], [10.182, 9.956, 11.833], [5.201, 8.299, 10.499], [3.612, 8.44, 12.533], [1.553, 7.498, 8.986], [9.752, 8.802, 6.219], [9.444, 0.815, 5.631], [1.853, 4.984, 5.654], [2.626, 4.164, 11.354], [0.064, 5.198, 10.203], [5.159, 8.199, 12.106], [0.303, 0.955, 11.855], [2.364, 2.695, 12.035], [7.299, 10.402, 12.141], [5.185, 2.55, 10.597], [0.121, 3.906, 9.224], [8.699, 10.322, 8.098], [7.565, 8.221, 9.272], [6.353, 5.38, 10.678], [5.996, 3.894, 12.742], [0.304, 6.627, 9.502], [1.571, 1.721, 9.702], [2.088, 3.343, 7.588], [1.229, 4.99, 11.334], [8.404, 9.611, 9.504], [4.446, 3.162, 9.263], [7.68, 3.122, 10.804], [6.722, 1.361, 12.563], [5.295, 6.881, 6.619], [0.155, 10.103, 16.088], [7.784, 0.527, 24.725], [7.455, 9.277, 22.911], [4.944, 6.055, 20.431], [7.253, 0.48, 19.079], [3.184, 5.331, 19.944], [10.224, 0.532, 24.674], [4.927, 9.283, 22.715], [5.956, 9.287, 18.865], [10.31, 2.423, 20.445], [1.093, 4.027, 23.2], [2.533, 4.025, 24.727], [4.974, 7.531, 24.673], [8.929, 5.777, 24.3], [8.755, 3.903, 21.176], [7.783, 4.027, 24.729], [2.206, 2.277, 22.912], [7.444, 3.519, 19.63], [7.464, 7.658, 19.223], [9.763, 4.773, 15.932], [9.121, 5.4, 17.686], [8.613, 9.439, 19.34], [2.534, 0.526, 24.726], [8.477, 1.673, 20.085], [8.85, 7.462, 20.814], [0.602, 0.451, 20.97], [7.456, 2.278, 22.913], [3.678, 5.776, 24.301], [3.679, 9.275, 24.3], [6.343, 4.028, 23.201], [0.846, 4.064, 21.052], [9.747, 5.585, 20.737], [10.141, 9.024, 20.616], [2.206, 9.277, 22.912], [0.163, 6.002, 18.869], [6.109, 7.661, 21.067], [7.99, 5.616, 19.491], [7.8, 1.044, 17.294], [0.977, 8.91, 19.084], [5.921, 4.291, 20.836], [5.342, 10.43, 15.39], [10.074, 8.096, 15.098], [4.388, 8.222, 17.68], [1.092, 0.527, 23.201], [8.929, 2.277, 24.302], [10.224, 4.032, 24.67], [10.178, 2.284, 22.716], [3.66, 7.956, 19.954], [7.784, 7.527, 24.726], [1.093, 7.527, 23.198], [8.929, 9.277, 24.301], [2.533, 7.525, 24.724], [10.177, 9.286, 22.714], [10.177, 5.786, 22.715], [4.858, 9.492, 20.688], [5.626, 6.717, 18.646], [6.276, 0.313, 21.074], [1.989, 6.853, 19.304], [2.206, 5.775, 22.912], [2.038, 0.087, 19.123], [6.343, 7.527, 23.2], [9.058, 5.062, 13.837], [6.342, 0.526, 23.2], [6.0, 2.139, 19.054], [7.456, 5.776, 22.914], [10.224, 7.532, 24.671], [3.418, 0.383, 20.511], [3.678, 2.276, 24.302], [4.928, 2.282, 22.718], [4.973, 4.031, 24.673], [4.974, 0.528, 24.672], [4.927, 5.785, 22.716], [9.447, 3.588, 18.704], [6.065, 9.405, 15.479], [9.902, 2.076, 16.806], [6.076, 4.64, 16.839], [7.216, 4.22, 17.494], [9.913, 3.081, 14.511], [5.478, 8.273, 15.955], [1.062, 1.78, 18.775], [10.349, 9.098, 15.597], [7.62, 6.941, 14.79], [9.57, 4.277, 14.651], [4.984, 4.17, 17.229], [3.967, 2.781, 20.462], [5.76, 1.939, 16.492], [3.418, 9.99, 17.83], [2.776, 7.146, 17.525], [0.907, 7.378, 21.099], [6.264, 5.319, 15.81], [8.268, 7.179, 17.418], [7.271, 9.32, 15.149]]}, "structure_after_r2SCAN": {"cell_angstrom": [10.5, 10.5, 30.0], "elements": "O Si O Si O O O Si Si Si Si O O O O O O O Si O O O O O O O O Si Si O O O Si Si Si Si O O O O O Si O Si Si O O Si O O O Si Si Si O O Si O O O O O O O O O O Si Si O O Si O O O Hf Hf O O O O Hf Hf O O Hf O O O Hf Hf O Hf O O O O O O Hf Hf Hf O Hf Hf O O O O O O O O O Hf Hf Hf O O O O Hf Hf O O O Hf O O Hf O Hf Hf O Hf O O O O Hf O O O O O C Sr C O O O O C Sr C O Sr Sr O O O O O O", "tags": "00011100100010000111001100100010110000110000111000011111110011111011111012211122112222122111112111222211121111111112222122222211112121212212222211111111111111111111", "positions_angstrom": [[5.39, 8.342, 5.905], [2.246, 3.444, 5.989], [2.34, 6.485, 7.973], [2.4, 8.989, 11.596], [9.044, 5.315, 10.701], [6.272, 9.248, 12.709], [1.194, 2.421, 5.271], [0.856, 8.887, 6.487], [7.712, 4.616, 10.134], [4.861, 2.137, 6.603], [2.404, 6.354, 6.344], [0.125, 1.775, 7.596], [9.795, 9.402, 10.33], [1.341, 10.381, 6.05], [5.27, 7.155, 8.22], [6.27, 3.005, 6.615], [5.158, 4.375, 8.464], [3.088, 3.84, 9.833], [1.732, 1.372, 11.259], [5.592, 6.742, 12.709], [3.773, 2.955, 5.696], [7.704, 4.504, 8.499], [8.811, 9.927, 12.721], [3.837, 5.017, 11.979], [3.962, 6.274, 5.975], [1.108, 8.76, 8.085], [2.384, 8.081, 10.246], [6.443, 4.4, 7.468], [5.823, 9.786, 6.519], [7.312, 9.922, 5.93], [7.45, 10.411, 10.548], [1.628, 7.661, 5.749], [5.456, 5.275, 12.045], [6.4, 2.698, 11.676], [0.986, 2.712, 8.576], [5.941, 8.342, 9.076], [6.418, 5.698, 6.476], [5.719, 9.681, 8.147], [2.696, 0.069, 11.321], [0.915, 8.93, 12.306], [4.353, 1.982, 8.155], [0.433, 1.247, 6.093], [5.031, 0.62, 6.045], [8.786, 10.09, 6.482], [10.19, 9.903, 11.83], [5.247, 8.337, 10.517], [3.629, 8.484, 12.522], [1.553, 7.498, 8.986], [9.752, 8.802, 6.219], [9.444, 0.815, 5.631], [1.853, 4.984, 5.654], [2.629, 4.143, 11.355], [0.072, 5.196, 10.206], [5.177, 8.196, 12.126], [0.288, 0.918, 11.867], [2.33, 2.678, 12.033], [7.31, 10.396, 12.184], [5.18, 2.569, 10.593], [0.121, 3.906, 9.224], [8.699, 10.322, 8.098], [7.571, 8.208, 9.226], [6.36, 5.381, 10.676], [6.026, 3.904, 12.744], [0.311, 6.625, 9.504], [1.545, 1.713, 9.702], [2.088, 3.343, 7.588], [1.236, 4.981, 11.333], [8.407, 9.59, 9.506], [4.443, 3.164, 9.264], [7.685, 3.128, 10.789], [6.718, 1.361, 12.489], [5.295, 6.881, 6.619], [0.673, 11.28, 16.311], [7.962, 1.727, 24.764], [7.634, 10.477, 22.95], [5.105, 7.257, 20.483], [7.387, 1.679, 19.11], [3.368, 6.51, 19.966], [10.403, 1.732, 24.713], [5.105, 10.484, 22.754], [6.118, 10.473, 18.93], [10.486, 3.616, 20.49], [1.272, 5.227, 23.239], [2.711, 5.226, 24.766], [5.152, 8.732, 24.712], [9.108, 6.977, 24.339], [8.965, 5.094, 21.158], [7.962, 5.227, 24.768], [2.385, 3.477, 22.951], [7.629, 4.74, 19.614], [7.646, 8.871, 19.315], [9.582, 6.186, 15.772], [9.28, 6.641, 17.697], [8.765, 10.661, 19.46], [2.712, 1.726, 24.765], [8.664, 2.894, 20.033], [9.041, 8.654, 20.873], [0.77, 1.65, 21.007], [7.634, 3.478, 22.952], [3.856, 6.976, 24.34], [3.857, 10.476, 24.339], [6.522, 5.229, 23.24], [1.027, 5.263, 21.074], [9.955, 6.795, 20.768], [10.324, 10.225, 20.663], [2.384, 10.477, 22.951], [0.358, 7.194, 18.871], [6.295, 8.862, 21.116], [8.206, 6.829, 19.501], [7.992, 2.082, 17.297], [1.15, 10.102, 19.126], [6.119, 5.501, 20.848], [5.357, 11.762, 15.299], [10.626, 9.188, 15.476], [4.587, 9.424, 17.723], [1.271, 1.727, 23.24], [9.108, 3.478, 24.341], [10.403, 5.232, 24.71], [10.357, 3.484, 22.755], [3.838, 9.135, 20.024], [7.963, 8.727, 24.765], [1.272, 8.727, 23.237], [9.107, 10.477, 24.34], [2.712, 8.726, 24.763], [10.356, 10.486, 22.754], [10.355, 6.986, 22.754], [5.021, 10.688, 20.741], [5.809, 7.908, 18.708], [6.421, 1.544, 21.103], [2.181, 8.039, 19.337], [2.384, 6.976, 22.951], [2.207, 1.282, 19.158], [6.521, 8.727, 23.239], [8.499, 6.152, 13.828], [6.521, 1.727, 23.239], [6.211, 3.365, 18.998], [7.634, 6.976, 22.953], [10.403, 8.732, 24.71], [3.582, 1.574, 20.544], [3.857, 3.476, 24.341], [5.107, 3.483, 22.757], [5.152, 5.231, 24.712], [5.153, 1.729, 24.711], [5.105, 6.986, 22.756], [9.591, 4.797, 18.614], [6.092, 10.749, 15.353], [10.036, 3.139, 16.89], [6.155, 5.938, 16.888], [7.324, 5.501, 17.499], [9.01, 4.212, 14.863], [5.627, 9.645, 15.976], [1.232, 2.974, 18.81], [10.896, 10.223, 15.913], [7.838, 8.3, 15.036], [8.996, 5.477, 14.748], [5.106, 5.308, 17.168], [4.2, 3.954, 20.444], [6.244, 3.27, 16.277], [3.586, 11.15, 17.889], [2.972, 8.348, 17.562], [1.088, 8.558, 21.128], [6.291, 6.805, 15.997], [8.465, 8.464, 17.499], [7.255, 10.657, 14.858]]}, "run_times": ["melt and quench of 2 cells with the learned potential PET-MAD, 64 runs (164 atoms): 3,120 to 6,365 s each on 4 vCPUs (AMD EPYC, Intel Xeon).", "r²SCAN relaxation, 126 runs (164 atoms): 110 to 1,113 s each on 16 vCPUs (AMD EPYC, Intel Xeon).", "HSE06 single point, 4 runs (164 atoms): 417 to 576 s each on 16 vCPUs (AMD EPYC)."]}